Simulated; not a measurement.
{"formula": "MnFeBr4", "space_group": "C2/m", "property": "relaxed structure and formation energy", "method": {"name": "r²SCAN+U+rVV10 (U = 1.7 eV on Mn and 2.5 eV on Fe)", "program": "dft", "known_error": "On oxides and halides with a U in our tests, it missed measured formation enthalpies by 0.03 eV per atom and volumes by 2% on average. Its competing phases and elements may have used any of our builds. Put on one zero, their energies agreed within 0.13 meV per atom in nine of ten, but about one magnetic run in fifty ended in another state."}, "notes": ["A learned potential took the relaxation's first steps, and DFT finished it. No distortion of lower symmetry was looked for, except any that an order of spins or orbitals brings, so the crystal may be unstable against one.", "The hull is built from a list of measured and predicted phases of these elements, in the same method. Most of those were relaxed by a learned potential and then loosely by DFT, which in a few left the potential's cell as it was.", "The energies of the metals with a U, and of O₂, F₂ and Cl₂, each have a shift that is fitted to measured formation enthalpies.", "A label such as Br1 counts that element's sites, in the structure's order.", "Through its 6 Br, Mn shares edges with 6 Mn. Through its 6 Br, Fe shares edges with 6 Fe.", "The formation energy is relative to Mn's fitted energy, Fe's fitted energy and solid Br₂.", "Our list of phases has no other structure of this formula, so none was compared.", "In our tests on five chlorides and bromides, the gap in r²SCAN with a U was up to 1.5 eV too narrow.", "r²SCAN+U+rVV10 can choose the wrong magnetic order, or give one to a crystal that really has none.", "With a U, an order of the d orbitals can distort a crystal far more than it really does."], "caution": "Some of these results are doubtful; see the notes after them.", "structure": {"cell": {"a": 6.643, "b": 3.791, "c": 12.697, "beta": 100.35}, "sites": [["Mn", "2a", 0, 0, 0], ["Fe", "2d", 0, 0.5, 0.5], ["Br", "4i", 0.206, 0, 0.6182], ["Br", "4i", 0.3751, 0, 0.1231]], "relaxed_in": "r²SCAN+U+rVV10 (U = 1.7 eV on Mn and 2.5 eV on Fe)", "before_relaxation": {"source": "a calculated one, made by putting other elements into a structure from the Materials Project or the Crystallography Open Database and relaxing it with the learned potential PET-OMat", "space_group": "R-3m", "cell": {"a": 3.82, "c": 42.702}, "sites": [["Mn", "3a", 0, 0, 0], ["Fe", "3b", 0, 0, 0.5], ["Br", "6c", 0, 0, 0.2008], ["Br", "6c", 0, 0, 0.3694]]}}, "values": {"formation_energy_eV_per_atom": -1.047, "energy_above_hull_meV_per_atom": 2, "band_gap_eV": 2.38, "gap_is_direct": false, "least_direct_gap_eV": 2.56, "density_g_per_cm3": 4.54, "volume_Å3_per_atom": 26.21, "magnetic_order": "ferrimagnetic", "kind_of_order_is_decided_in_this_method": true, "net_moment_μB_per_formula_unit": 1.0, "dimensions_of_bonding": 2, "is_polar": false, "nearest_neighbours_Å": {"Fe–Br": 2.64, "Mn–Br": 2.68}, "neighbours": {"Mn": "6 Br (4 at 2.68 and 2 at 2.69 Å) [MnBr₆ octahedron]", "Fe": "6 Br (4 at 2.64 and 2 at 2.67 Å) [FeBr₆ octahedron]", "Br1": "3 Fe (2 at 2.64 and 1 at 2.67 Å)", "Br2": "3 Mn (2 at 2.68 and 1 at 2.69 Å)"}, "shortest_distances_of_other_pairs_Å": {"Mn–Mn": 3.79, "Fe–Fe": 3.79}, "lowest_mixture_of_other_formulas": [{"formula": "FeBr2", "space_group": "P-3m1", "share_of_atoms": 0.5, "formation_energy_eV_per_atom": -0.838, "structure_is_from": "the Materials Project"}, {"formula": "MnBr2", "space_group": "P-3m1", "share_of_atoms": 0.5, "formation_energy_eV_per_atom": -1.259, "structure_is_from": "the Materials Project"}], "energy_above_that_mixture_meV_per_atom": 2}, "notes_on_the_results": {"notes": ["The crystal's structure is within 0.1 Å of space group R-3m.", "The crystal's relaxation began in space group R-3m with 6 atoms in the primitive cell, and didn't keep that symmetry.", "The strongest bonds, judged by their lengths, form layers, and the shortest contact between those is Br–Br at 3.90 Å.", "Occupations of the d shells' natural orbitals, out of 1 for each spin, with U = 2.5 eV on Fe and 1.7 eV on Mn: Mn, majority 1.00 × 5 and minority 0.10 × 2, 0.02 × 3; Fe, majority 1.00 × 5 and minority 0.99, 0.14, 0.11, 0.02 × 2.", "The electrons with a U may settle in several states, and this is the lowest that a search found in this cell. The orbitals with a U have less symmetry than the starting structure, and the atoms were free to follow.", "The band gap is indirect, from the zone-boundary point k = (0, 0, 0.5) to the zone-boundary point k = (1, 0, −0.5). Both edges of the gap belong to the majority spin. The least direct gap within one spin lies at the zone-boundary point k = (1, 0, −0.5). Here k is in the reciprocal axes of the conventional cell."]}, "run_times": {"relaxation_and_ground_state": ["r²SCAN+U+rVV10 single point (6 atoms, 64 k-points, spin-polarised): 35 s on 4 vCPUs (Intel Xeon).", "r²SCAN+U+rVV10 search for the lowest filling of the orbitals, 3 runs (6 atoms, 16 k-points, spin-polarised, light settings): 20 s to 2.6 min each on 4 vCPUs (Intel Xeon), summing to 3.8 min.", "r²SCAN+U+rVV10 single point, 29 runs (spin-polarised): from 9 s (6 atoms, 72 k-points, light settings) to 42 s (6 atoms, 64 k-points) on 4 vCPUs (Intel Xeon), summing to 9.2 min.", "r²SCAN+U+rVV10 single point, 5 runs (spin-polarised, light settings): from 5 s (12 atoms, 64 k-points) to 21 s (24 atoms, 16 k-points) on 16 vCPUs (AMD EPYC), summing to 53 s.", "r²SCAN+U+rVV10 relaxation (6 atoms, 64 k-points, spin-polarised, 9 steps): 39 s on 4 vCPUs (Intel Xeon).", "r²SCAN+U+rVV10 relaxation, 6 runs (spin-polarised): from 6 s (6 atoms, 72 k-points, 3 steps) to 15 s (6 atoms, 240 k-points, 5 steps) on 16 vCPUs (AMD EPYC), summing to 72 s.", "r²SCAN+U+rVV10 single point with band energies, 2 runs (6 atoms, 240 k-points, spin-polarised): 9 s (bands at 136 k-points) and 10 s (bands at 35 k-points) on 16 vCPUs (AMD EPYC).", "Together these used 96 vCPU-minutes."]}}